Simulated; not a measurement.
{"formula": "Hf3ZrZn2", "space_group": "P4/mmm", "property": "plasma frequency and Fermi velocity", "method": {"name": "r²SCAN", "program": "The DFT code and BoltzTraP2 26.3.1", "known_error": "In our tests on 28 metals, its plasma frequencies missed the measured ones by 13% in the median and were mostly too high, most of all in the magnets Fe and FeSn, at 1.7 and 2.6 times the measured."}, "notes": ["BoltzTraP2 interpolated the bands from 424 irreducible k-points. The sums over the Fermi surface are at 300 K, without spin–orbit coupling. The plasma frequency is Drude's, unscreened. All electrons are taken to have one mean free path λ, which isn't calculated. Correlations that make electrons heavier are left out."], "structure": {"cell": {"a": 3.235, "c": 11.183}, "sites": [["Hf", "1a", 0, 0, 0], ["Hf", "2g", 0, 0, 0.3071], ["Zr", "1d", 0.5, 0.5, 0.5], ["Zn", "2h", 0.5, 0.5, 0.1518]], "relaxed_in": "r²SCAN", "starting_structure": "a calculated one from the Alexandria database"}, "values": {"plasma_frequency_eV": 3.41, "rms_fermi_velocity_1e5_m_per_s": 3.59, "resistivity_times_mean_free_path_1e-16_ohm_m2": 16.8, "lowest_plasma_frequency_eV": 1.87, "highest_plasma_frequency_eV": 3.96, "resistivity_times_mean_free_path_along_best_axis_1e-16_ohm_m2": 12.9, "resistivity_times_mean_free_path_along_worst_axis_1e-16_ohm_m2": 42.6}, "ground_state": {"method": "r²SCAN", "program": "dft", "energy_above_hull_meV_per_atom": 59, "magnetic_order": "none"}, "notes_on_the_results": {"notes": ["The plasma frequency is 3.96 eV in the ab plane and 1.87 along c, with a root mean square of 3.41. On their own k-mesh, these sums have 0.67 states per eV and atom at the Fermi level.", "The resistivity times λ is 12.9 × 10⁻¹⁶ Ω m² in the ab plane and 42.6 along c, with a harmonic mean of 16.8."]}, "run_times": {"this_property": ["r²SCAN single point with band energies, 2 runs (6 atoms, 392 k-points): 18 s (bands at 72 k-points) and 20 s (bands at 180 k-points) on 4 vCPUs (AMD EPYC).", "r²SCAN single point with band energies, 3 runs (6 atoms, 392 k-points): from 7 s (bands at 320 k-points) to 11 s (bands at 424 k-points) on 16 vCPUs (AMD EPYC), summing to 27 s.", "BoltzTraP2, band interpolation and Boltzmann transport, 3 runs (6 atoms): from 5 s (6 bands, 72 irreducible k-points) to 6 s (6 bands, 424 irreducible k-points) on 4 vCPUs (AMD EPYC), summing to 17 s.", "Together these used 11 vCPU-minutes."]}}